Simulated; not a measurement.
{"formula": "VOBrCl", "space_group": "C2", "property": "refractive index and optical absorption", "method": {"name": "r²SCAN+U+rVV10 by independent particles, moved to HSE06's gap, without excitons, local fields, phonons or spin–orbit coupling", "program": "dft", "known_error": "We have no test on magnets, and in our tests on 54 other crystals with direct gaps over 1.2 eV, it missed the refractive index measured below the gap by 3% on average."}, "notes": ["In a magnet one shift for all transitions is crude, and those within an ion's own shell, which colour many such crystals, are missing. Local fields would lower the index and the absorption most for light polarised perpendicular to its layers. In our tests on four layered semiconductors, that index less the one within the layers was 0.2 to 0.6 too high, so a large birefringence may be half the real one, and a small one many times too small or of the wrong sign.", "The onsets share the error of HSE06's gap. In our tests on seven magnetic oxides of Ti or V, HSE06's gap was 0.9 to 2.2 eV wider than the measured one.", "The remaining notes are on the crystal's structure and ground state.", "In our tests on five chlorides and bromides, the gap in r²SCAN with a U was up to 1.5 eV too narrow.", "r²SCAN+U+rVV10 can choose the wrong magnetic order, or give one to a crystal that really has none.", "A U can give moments to a compound with one d electron that really has none, as it does the metal SrVO₃, and VO₂, whose ions really pair."], "structure": {"cell": {"a": 12.783, "b": 3.719, "c": 7.018, "beta": 106.34}, "sites": [["V", "4c", 0.0007, 0, 0.2415], ["O", "4c", 0.0012, 0.4376, 0.243], ["Br", "4c", 0.1423, 0.9263, 0.5745], ["Cl", "4c", 0.1356, 0.9275, 0.0679]], "relaxed_in": "r²SCAN+U+rVV10 (U = 1 eV on V)", "starting_structure": "a calculated one, made by putting other elements into a structure from the Materials Project or the Crystallography Open Database and relaxing it with the learned potential PET-OMat"}, "values": {"refractive_index_at_long_wavelengths": 2.22, "electronic_permittivity": 4.93, "refractive_index_at_589_nm": 2.36, "refractive_index_at_589_nm_by_polarisation": {"nearly perpendicular to the bc plane": 2.23, "at 3° from c": 2.4, "along b": 2.45}, "birefringence_at_long_wavelengths": 0.174, "birefringence_at_589_nm": 0.22, "abbe_number": 9.1, "onset_of_direct_absorption_at_1_per_μm_eV": 2.8, "onset_above_band_gap_eV": 0.01, "onset_of_direct_absorption_at_10_per_μm_eV": 3.1, "direct_absorption_at_589_nm_per_μm": 0, "efficiency_of_an_ideal_solar_cell_0.5_μm_thick_by_direct_absorption_percent": 7.1}, "ground_state": {"method": "r²SCAN+U+rVV10", "program": "dft", "energy_above_hull_meV_per_atom": 1, "magnetic_order": "antiferromagnetic"}, "notes_on_the_results": {"notes": ["Every transition is moved up by 0.91 eV, which makes the least direct gap 2.79 eV, as in HSE06. That is also its band gap, to within 0.02 eV.", "The transition across r²SCAN+U+rVV10's least direct gap is weak: its Kane energy 2|p|²/m is 0.06 eV, as a mean over polarisations. Several states lie at each end, and the Kane energy is summed over those at one end. The first transition at that point whose mean Kane energy is 1 eV or more lies 2.33 eV higher.", "Some polarisation reaches 1 per μm at 2.79 eV, and at 2.99 eV all of them do, a spread of 0.20 eV. The first polarisation lies along c and the last nearly perpendicular to the bc plane, 84° apart.", "Up to 10 eV, the mean ε₂, smoothed by 0.1 eV, has peaks of 1.9 at 3.2 eV and 6.8 at 5.4 eV.", "Sunlight (AM1.5G) offers 3.2 mA/cm² above the band gap of 2.78 eV, of which a film 500 nm thick on a mirror, with no reflection at its front, absorbs 3.1. With only the radiative loss of a perfect absorber with that gap, a film's efficiency would be 7.1%."]}, "run_times": {"this_property": ["HSE06 single point with band energies (16 atoms, 36 k-points, bands at 6 k-points, spin-polarised): 62 s on 16 vCPUs (Intel Xeon).", "r²SCAN+U+rVV10 single point with independent-particle optics (16 atoms, 120 k-points, 60-point k-mesh for the optics, 148 bands, k·p interpolation between the k-points, spin-polarised): 80 s on 16 vCPUs (Intel Xeon).", "r²SCAN+U+rVV10 single point with independent-particle optics (16 atoms, 120 k-points, 1 k-point for the optics, 46 empty bands, spin-polarised): 78 s on 16 vCPUs (Intel Xeon).", "Together these used 59 vCPU-minutes."]}}